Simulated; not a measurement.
{"formula": "C6H18Cl2N18O4Zn", "space_group": "P3", "property": "relaxed structure and formation energy", "method": {"name": "r²SCAN+rVV10", "program": "dft", "known_error": "On molecular and organic crystals with hydrogen in our tests, none with a Hubbard U, it put 14 formation energies 0.1 eV per atom below their measured enthalpies, and made volumes 5% too small, on average. Its competing phases and elements may have used any of our builds. Put on one zero, their energies agreed within 0.13 meV per atom in nine of ten, but about one magnetic run in fifty ended in another state."}, "notes": ["The hull is built from a list of measured and predicted phases of these elements, in the same method. Most of those were relaxed by a learned potential and then loosely by DFT, which in a few left the potential's cell as it was.", "The formation energy leaves out zero-point energy, which matters with so much hydrogen, and in our tests those of compounds rich in N–H bonds lay 0.06 to 0.19 eV per atom below their measured enthalpies.", "The cohesive energy is relative to free atoms, and not to free molecules.", "An organic compound can lie far above the hull and still keep, since its bonds change only over high barriers.", "The groups are judged by their atoms' distances, and leave out bonds to metals.", "A label such as C1 counts that element's sites, in the structure's order.", "The formation energy is relative to hcp Zn, graphite, O₂ molecules, N₂ molecules, H₂ molecules and Cl₂ molecules.", "Our list of phases has no other structure of this formula, so none was compared.", "In a crystal of molecules, the gap in r²SCAN+rVV10 was typically 35 to 45% narrower than by G₀W₀ in our tests."], "structure": {"cell": {"a": 9.204, "c": 6.124}, "sites": [["Zn", "1a", 0, 0, 0], ["C", "3d", 0.0643, 0.4025, 0.6109], ["C", "3d", 0.3198, 0.0245, 0.9329], ["O", "1b", "1/3", "2/3", 0.8927], ["O", "3d", 0.1883, 0.6736, 0.2083], ["N", "3d", 0.0401, 0.2121, 0.8372], ["N", "3d", 0.096, 0.2801, 0.6304], ["N", "3d", 0.2311, 0.125, 0.2192], ["N", "3d", 0.352, 0.0861, 0.1378], ["N", "3d", 0.4288, 0.0131, 0.795], ["N", "3d", 0.4745, 0.402, 0.8386], ["H", "3d", 0.0278, 0.6443, 0.836], ["H", "3d", 0.0926, 0.4843, 0.4718], ["H", "3d", 0.204, 0.0823, 0.376], ["H", "3d", 0.2802, 0.2521, 0.22], ["H", "3d", 0.4735, 0.165, 0.183], ["H", "3d", 0.488, 0.3374, 0.7118], ["Cl", "1b", "1/3", "2/3", 0.129], ["Cl", "1c", "2/3", "1/3", 0.4294]], "relaxed_in": "r²SCAN+rVV10", "before_relaxation": {"source": "a measured one from the Crystallography Open Database", "space_group": "P3", "cell": {"a": 9.454, "c": 6.147}, "sites": [["Zn", "1a", 0, 0, 0], ["C", "3d", 0.0666, 0.3945, 0.617], ["C", "3d", 0.3154, 0.0288, 0.9318], ["O", "1b", "1/3", "2/3", 0.8953], ["O", "3d", 0.1947, 0.6752, 0.2081], ["N", "3d", 0.036, 0.2061, 0.841], ["N", "3d", 0.098, 0.2762, 0.6367], ["N", "3d", 0.23, 0.1286, 0.2174], ["N", "3d", 0.3505, 0.0947, 0.1334], ["N", "3d", 0.4194, 0.0138, 0.7953], ["N", "3d", 0.4868, 0.4146, 0.8373], ["H", "3d", 0.018, 0.619, 0.8399], ["H", "3d", 0.09, 0.465, 0.5019], ["H", "3d", 0.211, 0.077, 0.3539], ["H", "3d", 0.267, 0.23, 0.2139], ["H", "3d", 0.45, 0.154, 0.1709], ["H", "3d", 0.493, 0.35, 0.7179], ["Cl", "1b", "1/3", "2/3", 0.1294], ["Cl", "1c", "2/3", "1/3", 0.4224]]}}, "values": {"formation_energy_eV_per_atom": -0.078, "energy_above_hull_meV_per_atom": 434, "cohesive_energy_eV_per_atom": 3.96, "band_gap_eV": 4.79, "gap_is_direct": false, "least_direct_gap_eV": 4.8, "density_g_per_cm3": 2.01, "volume_Å3_per_atom": 9.17, "magnetic_order": "none", "covalent_groups_of_non_metals_per_formula_unit": {"C2H6N6": 3, "ClO4": 1}, "dimensions_of_bonding": 0, "is_polar": true, "nearest_neighbours_Å": {"N–H": 1.02, "C–H": 1.08, "C–N": 1.3, "O–Cl": 1.45, "Zn–N": 2.05, "H–Cl": 2.25}, "neighbours": {"Zn": "6 N (3 at 2.05 and 3 at 2.28 Å) [ZnN₆ octahedron, uneven bonds, angles 77 to 98°]", "C1": "1 H at 1.08 Å and 2 N at 1.30 and 1.37 Å (N–C–N 111°)", "C2": "3 N (1 at 1.32 and 2 at 1.35 Å)", "O1 and O2": "1 Cl at 1.45 Å", "N1": "1 C at 1.32 Å, 1 N at 1.39 Å (C–N–N 108°) and 1 Zn at 2.05 Å", "N2": "1 C at 1.30 Å and 1 N at 1.39 Å (C–N–N 106°)", "N3": "2 H at 1.02 Å (109° apart), 1 N at 1.42 Å and 1 Zn at 2.28 Å (N–N–Zn 108°)", "N4": "1 H at 1.02 Å, 1 C at 1.35 Å and 1 N at 1.42 Å (C–N–N 113°)", "N5": "2 C at 1.35 and 1.37 Å and 1 N at 1.39 Å", "N6": "2 H at 1.02 Å (109° apart) and 1 N at 1.39 Å", "H1": "1 N at 1.02 Å, facing 1 N at 2.44 Å (N–H···N 147°)", "H2": "1 C at 1.08 Å", "H3": "1 N at 1.02 Å, facing 1 N at 2.20 Å (N–H···N 150°)", "H4": "1 N at 1.02 Å, facing 1 O at 2.24 Å (N–H···O 167°)", "H5 and H6": "1 N at 1.02 Å, facing 1 Cl at 2.25 to 2.40 Å (N–H···Cl 147 to 151°)", "Cl1": "4 O at 1.45 Å", "Cl2": "3 H at 2.25 Å"}, "lowest_mixture_of_other_formulas": [{"formula": "NH4CH2O2N", "space_group": "Ibam", "share_of_atoms": 0.449, "formation_energy_eV_per_atom": -0.731, "structure_is_from": "the Materials Project"}, {"formula": "N2", "space_group": "P4_2/mnm", "share_of_atoms": 0.245, "formation_energy_eV_per_atom": -0.047, "structure_is_from": "the Materials Project"}, {"formula": "Zn(NH3)2Cl2", "space_group": "Ima2", "share_of_atoms": 0.225, "formation_energy_eV_per_atom": -0.771, "structure_is_by_analogy": true}, {"formula": "C", "share_of_atoms": 0.082}], "energy_above_that_mixture_meV_per_atom": 434}, "measured": ["Measured at an unlisted temperature: a = 9.454 Å and c = 6.147 Å (Xu et al., Inorganic chemistry, 2015; COD 4344810). The relaxed volume is 5.6% smaller. In the measured cell, the relaxed fractional coordinates put every atom but H within 0.12 Å of its measured place, and every H within 0.25 Å. A measured place of H is often rough, above all where it was found with X-rays, which hardly see H and put it too near the atom that it is bonded to.", "Measured: volume 9.71 Å³/atom (296 K, diffraction)."], "notes_on_the_results": {"notes": ["DFT reaches this structure both by itself and after a learned potential has taken the relaxation's first steps. No distortion of lower symmetry was looked for, except any that an order of spins or orbitals brings, so the crystal may be unstable against one.", "Its volume ends 6% smaller than in the measured structure from which it began. The calculation leaves out thermal and zero-point expansion.", "The strongest bonds, judged by their lengths, form separate ZnC₆N₁₈H₁₈ and ClO₄ groups and single Cl atoms, and the shortest contact between those is N–H at 2.20 Å. That joins two of one kind of part, and not parts of different kinds. Between atoms other than H it is O–N at 2.91 Å.", "The relaxed crystal is itself among the listed phases, and the Materials Project or the COD lists a sample in its space group.", "No moments survive from a start with parallel spins.", "The band gap is indirect, from M to Γ. The least direct gap lies at Γ."]}, "run_times": {"relaxation_and_ground_state": ["The learned potential PET-MAD, first guess at the structure, which DFT may not use (49 atoms): 34 s on 4 vCPUs (AMD EPYC).", "r²SCAN+rVV10 single point, 2 runs (49 atoms, 24 k-points, spin-polarised): 13 to 14 s each on 16 vCPUs (AMD EPYC).", "r²SCAN+rVV10 relaxation, 4 runs (49 atoms): from 13 s (18 k-points, 4 steps) to 30 s (24 k-points, 12 steps) on 16 vCPUs (AMD EPYC), summing to 79 s.", "r²SCAN+rVV10 single point with band energies, 2 runs (49 atoms, 24 k-points): 14 s (bands at 30 k-points) and 15 s (bands at 33 k-points) on 16 vCPUs (AMD EPYC).", "Together these used 38 vCPU-minutes."]}}